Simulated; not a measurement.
{"step": "SiH2Cl2* → SiH2Cl* + Cl*", "covered_by": "tmm*, 2 in the cell, or 2.1 a nm²", "abbreviations": {"tmm": "trimethylenemethane, C4H6"}, "face": "CsCl-type RuSi(110)", "about": "Part of a network of reactions for the thermal atomic layer deposition of RuSi on itself. The slab was cut from the crystal at rev-vdW-DF2's lattice (a = 2.931 Å), and is 6.3 Å thick, with its lowest 50% of atoms held and Ru and Si outermost. In rev-vdW-DF2 it had the lowest surface energy of 8 endings of 5 low-index faces that aren't polar, each in its smallest cell, at chemical potentials midway between those of the film's equilibria with its two neighbouring solids. In rev-vdW-DF2's tests of this slab with Cl, CO and an adatom, a finer k-mesh than the energies' moved an energy of adsorption by up to 0.03 eV (1.5%), a wider cell (where the site was the same) by 0.02 eV (1.1%), and more held layers by 0.04 eV (2.2%), where the percentages are of those energies' mean size. The film is taken to be this form of the crystal, though it may grow in another, or be amorphous.", "method": "Plane-wave PAW DFT in our DFT code. rev-vdW-DF2 made the structures and vibrations, from starts that learned potentials proposed, and r²SCAN+rVV10, optB88-vdW and RPBE are single points on those structures. optB88-vdW is close kin to rev-vdW-DF2, so their agreement shows little. RPBE has no dispersion, so it binds large fragments too weakly, to the slab and to each other. A star marks what is adsorbed. Energies are electronic, with no zero-point energy unless they say so. PET-MAD ran with D3 dispersion. The slab is Ru32Si32, with its lowest 32 atoms held, in a cell of 0.97 nm² by 22.5 Å, with a dipole correction. Its k-mesh is 2×2 shifted for structures and 3×3 for energies, which are extrapolated from a Gaussian smearing of 0.2 eV. Each energy had a search for lower electronic states. rev-vdW-DF2's also tested for a magnet, and the other methods have spin only where it found one. In a bond or a structure the slab's atoms are marked (s) and the layer's (l), and z is from the slab's highest atom under the layer alone. Atoms count as bonded within 1.22 times the sum of their covalent radii plus 0.1 Å, and hollows of different stacking aren't told apart. Wavenumbers are with the slab held still, so by the reduced mass the stretch of a bond to one of its atoms is too low, by up to about half where that atom is much the lighter. The layer is held still too, so the stretch of a heavy atom's bond to one of its light atoms can be several times too low. The layer's copies are spectators, and whatever the equation names is added to them. Every structure has that same count, which stay whole on the slab but are arranged anew, and its energy is taken against the layer alone, as its own search arranged it, which needn't be the lowest way. What is added can squeeze the spectators into the rest of a small cell, which can cost more than on a wide face at this coverage. Only a metal atom that is added, bare or in a complex, may bond to spectators, and not if one of its ligands is their like. Any other bond to one counts as another species, and so as another step. Whether such a layer would form, or last at a process's temperature, isn't tested here. Each reactant and product is at its lowest found, in a cell of its own with the whole layer. But SiH2Cl2* was sought by landing the free molecule, so a lower form may lie behind a barrier. A path may pass through such a form, and the values still count from the given one.", "the_layer_alone_in_rev-vdW-DF2": {"copies_by_their_bonds": {"C to 1 Ru (×2); C to 1 Si": 2}}, "search": "The learned potential PET-MAD began 18 scans and 40 guesses with the bonds half made, tried tops in 64 further arrangements of the spectators, and refined the lowest. Another search began from a low pose of SiH2Cl2* that DFT had relaxed, and DFT also tried pulling that apart. DFT tried only the lowest few paths, and a lower one may exist. Moves between sites, of the spectators too, are taken to be faster than the step.", "known_errors": ["Against 15 barriers of small molecules on Ru, Rh, Ir and NiAl, derived from measurements (three are those of functionals that match molecular beams, one of them RPBE), the mean absolute error was 0.41 eV (46% of the mean size) in rev-vdW-DF2, 0.50 (55%) in r²SCAN+rVV10, 0.35 (39%) in optB88-vdW and 0.16 (18%) in RPBE. On average rev-vdW-DF2 put the 7 from the gas 0.56 eV (77%) too low, the 5 splittings on the surface 0.29 eV (31%) too low and the 3 recombinations 0.28 eV (22%) too high. In rev-vdW-DF2, 29 differences between them of over 0.2 eV (0.87 on average) were 58% off, and 86% had the right sign. So rev-vdW-DF2 missed our pass mark (0.2 eV and 25%, with differences under 50% off and 85% right in sign). RPBE met it. Trends between faces are barely tested. No measured case had a halogen, a precursor or a large ligand, or was on Mo or a silicide.", "That check is of clean faces. Among spectators only two values were checked, water's binding among O on Ru and CO's barrier to burning among O on Rh (with 0.44 of a layer, against the measured 0.5), and the mean absolute error was 0.18 eV (20% of the mean size) in rev-vdW-DF2, 0.33 (37%) in r²SCAN+rVV10, 0.18 (21%) in optB88-vdW and 0.27 (30%) in RPBE. These are too few for a pass.", "A lower arrangement may exist. A fragment that is no step's reactant has seldom had such a start.", "Of 161 random states and tops on covered faces, a search twice as long from another seed found one lower by over 0.1 eV for 29 (18%), by 1.12 eV at most, and only a higher one for 25. It found one for 1 of the 2 that had none.", "In 14 random cases with no spin in the narrower cells, VASP's r²SCAN+rVV10 gave the saddles' heights over their two ends within 0.008 eV of this program's on average (1.0% of their mean size), and 0.04 eV at worst."], "outcome": "The top is a saddle that was converged on DFT's forces, with a negative curvature along its mode. DFT relaxations from its two sides gave the structures before and after it. Those could stop at 0.05 eV/Å, so either may be a shelf and no true minimum.", "top_above_the_reactants_eV": {"covered": {"rev-vdW-DF2": 0.51, "r²SCAN+rVV10": 0.61, "optB88-vdW": 0.5, "RPBE": 0.6, "range": "0.11 eV, 20% of their mean size (0.11 eV without RPBE)"}, "clean": {"rev-vdW-DF2": 0.94, "r²SCAN+rVV10": 1.03, "optB88-vdW": 0.88, "RPBE": 1.0}}, "top_above_the_free_molecule_eV": {"covered": {"rev-vdW-DF2": -0.8, "r²SCAN+rVV10": -0.82, "optB88-vdW": -0.76, "RPBE": 0.61, "range": "1.43 eV, 191% of their mean size (0.06 eV without RPBE)", "signs": "differ, but only by RPBE's"}, "clean": {"rev-vdW-DF2": -0.75, "r²SCAN+rVV10": -0.86, "optB88-vdW": -0.64, "RPBE": 0.22}}, "top_above_the_products_eV": {"covered": {"rev-vdW-DF2": 1.0, "r²SCAN+rVV10": 1.12, "optB88-vdW": 0.98, "RPBE": 1.26, "range": "0.28 eV, 26% of their mean size (0.14 eV without RPBE)"}, "clean": {"rev-vdW-DF2": 0.65, "r²SCAN+rVV10": 0.65, "optB88-vdW": 0.64, "RPBE": 0.62}}, "reaction_energy_eV": {"covered": {"rev-vdW-DF2": -0.49, "r²SCAN+rVV10": -0.51, "optB88-vdW": -0.48, "RPBE": -0.66, "range": "0.18 eV, 34% of their mean size (0.03 eV without RPBE)", "signs": "agree"}, "clean": {"rev-vdW-DF2": 0.29, "r²SCAN+rVV10": 0.38, "optB88-vdW": 0.24, "RPBE": 0.38}}, "rise_of_the_top_from_the_clean_face_eV": {"rev-vdW-DF2": -0.04, "r²SCAN+rVV10": 0.05, "optB88-vdW": -0.13, "RPBE": 0.39, "range": "0.52 eV, 341% of their mean size (0.18 eV without RPBE)", "signs": "differ"}, "entrance": "PET-MAD pressed the molecule through the layer onto the slab and lifted it off in several ways, and DFT relaxed only the highest point of the lowest one or two, with the height of its centre held and springs that keep its bonds from stretching far, which can raise it. A point whose layer then moved by over 0.8 Å is passed over, so the easiest way in may be lower. It lay 4.3 Å from the slab, and at -0.34 eV against the free molecule in rev-vdW-DF2. So no clear barrier over the gas was seen, but the potential may hide one further in. The layer moved by up to 0.5 Å in that relaxation, so a point further in may lie higher.", "rates": {"about": "By transition-state theory, at kT/h over the highest in free energy of the top and the two sides, with no tunnelling, diffusion or count of equivalent paths. Where two fragments meet, a constant is per site, and is to be multiplied by both coverages. The adsorbate's atoms vibrate harmonically on a rigid slab, with imaginary modes and those under 50 cm⁻¹ raised to that, which understates the entropy of what is loosely bound. They leave out the layer's own vibrations and the entropy of its arrangements.", "°C": [200, 300, 400], "forward": {"rev-vdW-DF2_zero_point_change_to_the_top_eV": 0.02, "rev-vdW-DF2_prefactor_over_the_top_at_300_°C_per_s": "3.8e+12", "log10_rate_constant_per_s": {"rev-vdW-DF2": [6.9, 7.9, 8.6], "r²SCAN+rVV10": [5.9, 7.1, 7.9], "optB88-vdW": [7.1, 8.0, 8.7], "RPBE": [5.9, 7.1, 7.9], "range": [1.2, 0.9, 0.8], "range_without_RPBE": [1.2, 0.9, 0.8]}}, "backward": {"rev-vdW-DF2_zero_point_change_to_the_top_eV": 0.03, "rev-vdW-DF2_prefactor_over_the_top_at_300_°C_per_s": "5.8e+11", "log10_rate_constant_per_s": {"rev-vdW-DF2": [0.8, 2.7, 4.0], "r²SCAN+rVV10": [-0.5, 1.6, 3.1], "optB88-vdW": [1.0, 2.9, 4.2], "RPBE": [-2.0, 0.4, 2.1], "range": [3.0, 2.5, 2.1], "range_without_RPBE": [1.5, 1.3, 1.1]}}, "from_the_gas": {"about": "Of an ideal gas that is trapped at every collision, and then either leaves or takes this step, on 15 sites a nm². It assumes a free way to where the path begins, which may be a ready hole in the layer, so the real chance may be orders of magnitude lower.", "collisions_per_site_and_s_at_10_Pa": [8000.0, 7300.0, 6700.0], "log10_chance_per_collision_if_the_way_in_is_free": {"rev-vdW-DF2": [0.0, 0.0, -0.1], "r²SCAN+rVV10": [0.0, 0.0, 0.0], "optB88-vdW": [0.0, 0.0, -0.1], "RPBE": [-11.9, -10.6, -9.6], "range": [11.9, 10.6, 9.6], "range_without_RPBE": [0.0, 0.0, 0.1]}}}, "in_rev-vdW-DF2": {"apart": {"SiH2Cl2*": "Si to 2 Ru; H to 1 Ru (×2)", "Cl*": "Cl to 1 Ru", "SiH2Cl*": "Si to 2 Ru and 1 Si; H to 1 Ru"}, "along_the_path": {"before": {"eV_against_the_top_on_the_structures_mesh": -0.01, "parting_Si2–Cl5_Å": 2.45, "bonded": "Si to 2 Ru and 1 Si; H to 1 Ru; Cl to 1 Ru"}, "top": {"eV_against_the_top_on_the_structures_mesh": 0.0, "parting_Si2–Cl5_Å": 2.77, "bonded": "Si to 2 Ru and 1 Si; H to 1 Ru; Cl to 1 Ru"}, "after": {"eV_against_the_top_on_the_structures_mesh": -0.82, "parting_Si2–Cl5_Å": 4.59, "bonded": "Si to 2 Ru and 1 Si; H to 1 Ru; Cl to 1 Ru"}}, "at_the_top": {"bonds_to_the_slab_Å": {"Si2–Ru(s)": [2.38, 2.47], "Si2–Si(s)": [2.85], "H3–Ru(s)": [1.7], "Cl5–Ru(s)": [2.51]}, "own_bonds_Å": {"Cl1–Si2": 2.11, "Si2–H3": 1.71, "Si2–H4": 1.49}, "bader_charge_e": -0.34, "bader_charges_e": {"Cl1": -0.73, "Si2": 1.96, "H3": -0.43, "H4": -0.63, "Cl5": -0.51}, "work_function_eV": {"the_layer_alone": 4.26, "with_it": 4.65}, "wavenumbers_cm-1": "10i 69 90 132 148 202 237 297 479 545 714 809 1119 1686 2140", "to_the_nearest_spectators_Å": ["Cl1–H(l) 2.53", "Cl1–H(l) 2.63"], "structure_Å": "Cl1 0.00 0.00 3.29; Si2 1.16 -0.74 1.69; H3 0.06 -2.02 1.40; H4 2.19 -1.49 2.46; Cl5 2.73 1.52 2.00; Si(s) 2.72 -1.90 -0.40; Ru(s) 0.14 -1.82 -0.29; Ru(s) 1.85 0.59 -0.16; H(l) -1.83 -1.64 2.69; H(l) -0.27 2.35 2.15"}}, "doubts": ["Some of these results are doubtful; see the notes after them."], "notes_on_the_results": {"doubts": ["SiH2Cl2*, with the layer, moves an atom of the slab by about 0.76 Å, so it doesn't simply lie on the face as that was cut.", "In rev-vdW-DF2 4 of 6 starts of SiH2Cl2* didn't stay as they were. The lowest of those became SiHCl2* + H*, 0.03 eV above the given state, which may be short-lived.", "On PET-MAD 15 of 56 starts of SiH2Cl2* broke up, so it may split where it reaches the slab, as most of those starts put it in a ready hole in the layer. Its state is only the lowest that stayed whole.", "In rev-vdW-DF2 1 of 2 starts of SiH2Cl2* on the clean face didn't stay as they were. The lowest of those became SiHCl2* + H*, 0.47 eV above the given state, which may be short-lived.", "On PET-MAD 55 of 112 starts of SiH2Cl2* on the clean face broke up, so it may split as it lands. Its state is only the lowest that stayed whole."]}, "run_times": ["a search for a fragment's layers with the learned potential PET-MAD (124 atoms): 1,858 s on 16 vCPUs (AMD EPYC).", "anneals by molecular dynamics, and relaxations with a learned potential, and not DFT (84 atoms): 142 s on one shared H100.", "relaxations with a learned potential, and not DFT (84 atoms): 1 s on one shared H100.", "rev-vdW-DF2 relaxation of a slab in our DFT code, 5 runs (84 atoms): 53 to 119 s each on 16 vCPUs (AMD EPYC).", "rev-vdW-DF2 single point on a slab in our DFT code, with a search for lower electronic states, 4 runs (84 to 89 atoms): 29 to 270 s each on 16 vCPUs (AMD EPYC, Intel Xeon).", "a search for a fragment's poses with the learned potential PET-MAD (69 atoms): 627 s on 16 vCPUs (AMD EPYC).", "a search for a step's saddles with the learned potential PET-MAD, 3 runs (69 to 89 atoms): 557 to 1,194 s each on 16 vCPUs (AMD EPYC, Intel Xeon).", "a search for a fragment's poses among spectators with the learned potential PET-MAD (89 atoms): 749 s on 16 vCPUs (Intel Xeon).", "rev-vdW-DF2 search for a saddle and its ends in our DFT code, with the learned potential PET-MAD choosing the steps, 3 runs (89 atoms): 325 to 2,051 s each on 16 vCPUs (AMD EPYC, Intel Xeon).", "r²SCAN+rVV10 single point on a slab in our DFT code, with a search for lower electronic states, 2 runs (84 to 89 atoms): 74 to 136 s each on 16 vCPUs (AMD EPYC, Intel Xeon).", "optB88-vdW single point on a slab in our DFT code, with a search for lower electronic states, 2 runs (84 to 89 atoms): 29 to 44 s each on 16 vCPUs (AMD EPYC, Intel Xeon).", "RPBE single point on a slab in our DFT code, with a search for lower electronic states, 2 runs (84 to 89 atoms): 22 to 23 s each on 16 vCPUs (AMD EPYC).", "rev-vdW-DF2 force constants of an adsorbate by finite differences in our DFT code (89 atoms): 433 s on 16 vCPUs (Intel Xeon)."]}